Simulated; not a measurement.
{"formula": "ZrFe6Sn6", "space_group": "P6/mmm", "property": "optical response and colour of a metal", "method": {"name": "r²SCAN", "program": "dft", "known_error": "In our tests on 21 metals, its reflectance near 633 nm missed the measured one by 4 percentage points in the median, but by 19 to 28 in copper, TiN and AuAl₂, and in an earlier test by 38 in VN."}, "notes": ["The spectrum is that of independent particles, without local fields or spin–orbit coupling. The free electrons' damping isn't calculated, but taken as 0.1 eV. The transitions between bands are smeared by 0.1 eV, and their lifetimes, which would smooth peaks and dips, are left out.", "A reflectance is a flat surface's at normal incidence, and the colour is that of its mirror reflection in daylight. They and ε are means over polarisations. The film is free-standing and has that mean ε, and the sunlight is AM1.5G. The sphere is far smaller than the wavelength, and a value for a range is a mean over photon energy. The dip is the lowest clear local minimum from 390 to 750 nm, and its place is only rough.", "These are the figures of the magnetic order that is given, and can change much with that order. The plasma energy and colour can be far off if the moments are false.", "The remaining notes are on the crystal's structure and ground state.", "r²SCAN puts the magnetic metals Cr, Fe and Co too low in energy beside many of their compounds, so one that has been made can seem unstable, most of all where that element is among its competing phases. r²SCAN puts grey tin, the reference for Sn, about 0.1 eV per atom too far below white tin, the metal (against the real difference in Mehl et al., arXiv:2010.07168). So a metal's formation energy can be about 0.1 eV too high for each Sn atom, as our fit to measured intermetallics also finds, with a wide scatter. That changes its energy above the hull only where elemental Sn is a competing phase.", "r²SCAN can give a metal moments that are too large, or that the real one lacks, and can choose the wrong order."], "caution": "Some of these results are doubtful; see the notes after them.", "values": {"unscreened_plasma_energy_of_free_electrons_eV": null, "polarisation_of_plasmon_and_onset": "none, as they are those of the mean ε", "lowest_plasmon_eV": null, "interband_onset_eV": null, "reflectance_percent": {"450 nm": 48, "550 nm": 55, "633 nm": 54, "650 nm": 54}, "permittivity_at_633_nm": {"ε1": 7.4, "ε2": 26}, "dip_in_reflectance": {"wavelength_nm": 480, "reflectance_percent": 47}, "interband_ε2": {"0.5 eV": 56, "0.75 eV": 53, "1 eV": 39, "1.25 eV": 28, "1.5 eV": 29, "2 eV": 26, "3 eV": 20, "5 eV": 10}, "colour_CIELAB": {"L*": 78, "a*": -1, "b*": 5, "C*": 5}, "sunlight_absorbed_by_an_opaque_piece_percent": 45, "daylight_through_a_10_nm_film_percent": 19, "width_of_hyperbolic_range_eV": 0.0, "absorption_of_a_small_sphere_in_water_um2_per_um3": {"400 to 700 nm": 11, "700 to 1350 nm": 4.0}, "mean_interband_ε2_from_800_to_2500_nm": 40}, "structure": {"cell": {"a": 5.361, "c": 8.937}, "sites": [["Zr", "1a", 0, 0, 0], ["Fe", "6i", 0.5, 0, 0.2478], ["Sn", "2c", "1/3", "2/3", 0], ["Sn", "2d", "1/3", "2/3", 0.5], ["Sn", "2e", 0, 0, 0.328]], "relaxed_in": "r²SCAN", "starting_structure": "a calculated one from the Materials Project"}, "ground_state": {"method": "r²SCAN", "program": "dft", "energy_above_hull_meV_per_atom": 59, "magnetic_order": "antiferromagnetic"}, "notes_on_the_results": {"notes": ["In this method it is a semimetal, whose few free carriers depend on how the Fermi level is smeared. Their plasma energy comes out about 1.3 eV (1.2 across c and 1.6 along c), which is too rough to count as a value, and the plasmon gets none either.", "Up to 8 eV, the mean ε₂ of the transitions between bands has a local peak of 58 at 0.6 eV. It is already over 1 at 0.3 eV, the lowest energy that is looked at, so no onset is given.", "At 633 nm, depending on the polarisation, it reflects 50% across c and 60% along c, a contrast of 10 points.", "The absorption of a small sphere of it in water has no strong, clear peak between 0.5 and 5 eV, but rises to 51 μm² per μm³ by 5 eV. The sphere's plasmon needs ε₁ near −3.5 and a small ε₂.", "From 2.09 eV to 2.47 eV, ε₁ is negative for one polarisation and positive for another, and that is the widest of several such stretches. But to count as hyperbolic it has to be larger in size than ε₂ in both, and no such range is 0.05 eV wide. Within that stretch it comes nearest at 2.24 eV, where ε is 4.4 + 23i across c and −4.5 + 26i along c."]}, "run_times": {"this_property": ["r²SCAN single point with independent-particle optics (13 atoms, 486 k-points, 198 bands, k·p interpolation between the k-points, spin-polarised): 4.1 min on 16 vCPUs (Intel Xeon)."]}}